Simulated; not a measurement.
{"formula": "Rb2Li2BaF7", "space_group": "I4/mmm", "property": "magnetic ground state among collinear orders", "method": {"name": "r²SCAN", "program": "dft", "known_error": "On oxides and halides that come out as metals without a U in our tests, it told rightly whether a magnet has a net moment or is an antiferromagnet in 25 of 44, and gave moments to 32 of 38 that have no magnetic order. Its competing phases and elements may have used any of our builds. Put on one zero, their energies agreed within 0.13 meV per atom in nine of ten, but about one magnetic run in fifty ended in another state."}, "notes": ["The moments are spins alone, and a site's is that within a sphere whose radius is about 0.4 of its atom's shortest bond.", "A label such as F1 counts that element's sites, in the structure's order.", "r²SCAN can give a metal moments that are too large, or that the real one lacks, and can choose the wrong order."], "caution": "Some of these results are doubtful; see the notes after them.", "values": {"magnetic_order": "ferromagnetic", "kind_of_order_is_decided_in_this_method": false, "net_moment_μB_per_formula_unit": 1.0, "magnetisation_T": 0.066, "site_moments_μB": {"F1": 0.15, "F2": 0.15, "F3": 0.13}, "spin_polarisation_at_fermi_level_percent": -100, "whole_band_gap_of_the_insulating_spin_eV": 8.13, "list_of_orders": [{"order": "parallel spins", "energy_meV_per_magnetic_atom": 0}, {"order": "spins opposed in all of the F2–F2 pairs at 3.96 Å", "energy_meV_per_magnetic_atom": 0.3}, {"order": "spins opposed in half of the F2–F2 pairs at 3.96 Å", "energy_meV_per_magnetic_atom": 4.8}, {"order": "no moments", "energy_meV_per_magnetic_atom": 8.1}]}, "structure": {"cell": {"a": 4.025, "c": 21.739}, "sites": [["Rb", "4e", 0, 0, 0.1816], ["Li", "4e", 0, 0, 0.4038], ["Ba", "2a", 0, 0, 0], ["F", "2b", 0, 0, 0.5], ["F", "4e", 0, 0, 0.3132], ["F", "8g", 0, 0.5, 0.0867]], "relaxed_in": "r²SCAN", "starting_structure": "a calculated one from the Alexandria database"}, "ground_state": {"method": "r²SCAN", "program": "dft", "energy_above_hull_meV_per_atom": 38}, "notes_on_the_results": {"notes": ["By their coarse meshes of k-points, the list's energies can be several meV off.", "The polarisation is averaged over about 0.1 eV, and is negative since it favours the minority spin.", "The magnetic order is undecided, since the lowest states are too close to rank with confidence. One of them has opposed spins and no net moment, and the values are for another.", "This is the lowest state found from ten collinear starts. The list's distances and energies, per F, are from rougher runs with fewer k-points, on the structure relaxed from parallel spins. With the full k-points, and relaxed only where that promised a gain, the best other state lies 0.2 meV per F higher.", "The ground state's Fermi level lies about 0.1 eV below a gap of about 7.8 eV, with 1 hole between them for every 12 atoms. It is a half-metal, with its gap in the majority spin. The crystal's carriers and moments are those of holes in its anions' p bands. A functional without exact exchange spreads such holes too far, and so can a hybrid on the same symmetric structure. A real crystal would probably trap them, on single anions or in bonds between two, and not be a magnetic metal."]}}